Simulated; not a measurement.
{"series": "A radical breaks one of a surface atom's bonds (the etchant: OH; the atom's end groups: (OH)₃; the atom's bonds to the solid: 1; the atom that the radical attacks: the reacting one; the earlier steps: 2 × H₂O; the kind of bond: one to the solid)", "what_changes": "the surface and its site", "about": "These values are gathered from the members' own records, and the series may have further members that aren't given here. A pair of members is compared in the methods that have both. The methods disagree on it if two put it in opposite orders, each by more than any stated margin, and it's otherwise too close to tell if one is within that margin. Signs are counted likewise. A percentage is null where the mean size is within the margin. Agreement between methods doesn't show that they're right.", "quantities": [{"quantity": "the reaction energy, in eV", "methods_and_checks": ["Plane-wave PAW DFT on slabs in the DFT code, with no zero-point terms. A learned potential proposed the structures, r²SCAN+rVV10 converged them, and any other method is a single point on those. For five abstractions of H from silanes and germane by H or Br atoms in the gas, whose measured activation energies are 0.03 to 0.22 eV, r²SCAN+rVV10 and HSE06-D3(BJ) gave no barrier, and CCSD(T) on r²SCAN+rVV10's paths was 67% too low, so all missed our mark. The highest step of one atom's removal didn't predict the measured activation energies of eight whole etches of Si and SiO₂, and missed our mark. Three of those, all by halogens or their atoms, had a stage for which no path to a stable product was found, and the other five were off by 0.8 eV on average (about 80%). RPBE has no dispersion term, so can put a state that dispersion binds, as it does a large adsorbed molecule, far too high. The methods' agreement is therefore also counted without it."], "members": [{"member": "Si(100)-(2×1), with one H on each dimer atom; site 1; (*Si)Si(OH)₃; bond to *Si (a back bond)", "note": "Its own record lists a doubt. Earlier steps left its group in a pit, and the value includes the relief of any strain there.", "r²SCAN+rVV10": -3.08, "HSE06-D3(BJ)": -2.9, "rev-vdW-DF2": -3.15, "RPBE": -3.74}, {"member": "Si(110), with one H on each top Si atom; site 1; (*Si)Si(OH)₃; bond to *Si (a back bond)", "note": "Its own record lists a doubt. Earlier steps left its group in a pit, and the value includes the relief of any strain there.", "r²SCAN+rVV10": -4.38, "HSE06-D3(BJ)": -4.18, "rev-vdW-DF2": -4.46, "RPBE": -5.37}, {"member": "Si(111), with one H on each top Si atom; site 1; (*Si)Si(OH)₃; bond to *Si (a back bond)", "note": "Its own record lists a doubt. Earlier steps left its group in a pit, and the value includes the relief of any strain there.", "r²SCAN+rVV10": -3.51, "HSE06-D3(BJ)": -3.36, "rev-vdW-DF2": -3.56, "RPBE": -4.1}], "agreement": {"margin": 0.03, "all methods but RPBE": {"on_each_member's_sign": {"agree": 3, "disagree": 0}, "on_each_pair's_order": {"agree": 3, "disagree": 0}}, "all methods": {"on_each_member's_sign": {"agree": 3, "disagree": 0}, "on_each_pair's_order": {"agree": 3, "disagree": 0}}, "HSE06-D3(BJ) against r²SCAN+rVV10": {"on_each_member's_sign": {"agree": 3, "disagree": 0}, "on_each_pair's_order": {"agree": 3, "disagree": 0}, "mean_difference": 0.177, "mean_absolute_difference_as_percent_of_the_mean_size": 4.8, "mean_absolute_difference_in_changes_between_members_as_percent_of_their_mean_size": 3.8}, "rev-vdW-DF2 against r²SCAN+rVV10": {"on_each_member's_sign": {"agree": 3, "disagree": 0}, "on_each_pair's_order": {"agree": 3, "disagree": 0}, "mean_difference": -0.0667, "mean_absolute_difference_as_percent_of_the_mean_size": 1.8, "mean_absolute_difference_in_changes_between_members_as_percent_of_their_mean_size": 2.3}, "RPBE against r²SCAN+rVV10": {"on_each_member's_sign": {"agree": 3, "disagree": 0}, "on_each_pair's_order": {"agree": 3, "disagree": 0}, "mean_difference": -0.747, "mean_absolute_difference_as_percent_of_the_mean_size": 20.4, "mean_absolute_difference_in_changes_between_members_as_percent_of_their_mean_size": 30.8}}}]}